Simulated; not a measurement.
{"formula": "HoVO4", "space_group": "I4_1/a", "property": "lattice thermal conductivity", "of": {"temperature_K": 600}, "method": {"name": "the phonons' Boltzmann equation with three-phonon, four-phonon and isotope scattering, and wave-like tunnelling between branches, on forces from r²SCAN", "program": "Our DFT code, phono3py 4.13 and FourPhonon 1.3, with our own scripts for the force constants", "known_error": "In our test of r²SCAN near 300 K on 44 crystals that are bonded in three dimensions, it lay typically 13% above single crystals' measured values and 50% above polycrystals', and one in ten was off by a factor of 2."}, "notes": ["The crystal is taken as perfectly ordered, and any mixing of its elements on one kind of site, as in a solid solution, would usually lower the conductivity, and greatly if their masses differ widely.", "The conductivity is a mean over directions, for the perfect lattice as it is at 0 K, whether or not that survives to this temperature.", "The force constants were fitted to the forces in 118 randomly displaced supercells, with Born charges found by perturbation theory in our DFT code with r²SCAN.", "The strongest bonds set the cubic forces' share, which says little of a loosely held atom.", "The carriers' medians are weighted by the heat that each mode carries, and that of the free path needn't be the product of the other two. These medians follow whichever modes still carry the heat, so more scattering can raise them.", "Branches are counted from the lowest at each wavevector.", "The phonons' mesh has 810 wavevectors, and a listed mode's share of the heat is that of all its equivalent wavevectors together. The modes nearest Γ also stand for the longer waves that the mesh misses, so their shares, and those of the lowest frequencies, depend on the mesh.", "Tunnelling between branches is in the conductivity, and is left out of the shares of the heat and of the medians.", "The 4f levels of Ho, which scatter phonons and hold heat in a real crystal, are left out.", "Wavevectors q are in the reciprocal axes of the conventional cell.", "Our tests of these vibrations against measurement had no crystal with a partly filled 4f shell in the core.", "The remaining notes are on the crystal's structure and ground state.", "A real form can lie above another if it is made at high pressure or temperature. DFT can also misrank two forms, as r²SCAN puts rutile above anatase, and hcp Co above bcc.", "Ho is calculated as trivalent, with its 4f electrons held in the core, so their moment and levels are left out. Its PAW file is pslibrary's, regenerated with an added f projector that was set by agreement with VASP.", "The gap in r²SCAN is usually too narrow, but the 4f levels that are left out, above all Pr's and Tb's, can really lie inside a wide gap, and make the real one narrower still."], "structure": {"origin_choice": 2, "cell": {"a": 5.004, "c": 11.116}, "sites": [["Ho", "4a", 0, 0.25, 0.125], ["V", "4b", 0, 0.25, 0.625], ["O", "16f", 0.1465, 0.0045, 0.2942]], "relaxed_in": "r²SCAN", "starting_structure": "a calculated one from the Materials Project"}, "values": {"conductivity_W_per_m_K": 3.5, "conductivity_by_axis_W_per_m_K": {"a": 3.7, "b": 3.7, "c": 3.2}, "isotopically_pure_conductivity_W_per_m_K": 3.5, "conductivity_in_100_nm_grains_W_per_m_K": 2.9, "conductivity_by_axis_within_one_100_nm_grain_W_per_m_K": {"a": 3.0, "b": 3.0, "c": 2.6}, "frequency_below_which_heat_is_carried_in_100_nm_grains_cm-1": {"50%": 80, "90%": 351}, "percent_of_heat_by_the_lowest_three_branches_in_100_nm_grains": 66, "lattice_thermal_diffusivity_mm2_per_s": 1.1, "isochoric_heat_capacity_MJ_per_m3_K": 3.25, "heat_carriers": {"median_free_path_nm": 15, "median_speed_km_per_s": 2.9, "median_lifetime_ps": 4.2, "percent_of_heat_capacity_that_carries_half_the_heat": 0.89}, "frequency_below_which_heat_is_carried_cm-1": {"50%": 65, "90%": 296}, "percent_of_heat_by_frequency_cm-1": {"0 to 50": 36, "50 to 100": 34, "100 to 150": 10, "150 to 200": 4, "200 to 250": 4, "250 to 300": 3, "300 to 350": 2, "350 to 400": 2, "400 to 450": 1, "over 450": 5}, "percent_of_heat_by_branch": {"1": 27, "2": 25, "3": 21, "4": 2, "5": 3, "6": 2, "7 to 36": 20}, "modes_that_carry_the_most_heat": [{"branch": 3, "at": "q = (1/9, 0, 0)", "equivalent_wavevectors": 4, "frequency_cm-1": 47, "speed_km_per_s": 6.3, "lifetime_ps": 13, "percent_of_heat": 5.2}, {"branch": 2, "at": "q = (1/9, 0, 0)", "equivalent_wavevectors": 4, "frequency_cm-1": 24, "speed_km_per_s": 4.1, "lifetime_ps": 26, "percent_of_heat": 4.3}, {"branch": 3, "at": "q = (1/9, 0, 1/5)", "equivalent_wavevectors": 8, "frequency_cm-1": 57, "speed_km_per_s": 5.8, "lifetime_ps": 5.9, "percent_of_heat": 3.1}, {"branch": 1, "at": "q = (1/9, 0, 1/5)", "equivalent_wavevectors": 8, "frequency_cm-1": 29, "speed_km_per_s": 3.0, "lifetime_ps": 21, "percent_of_heat": 3.1}, {"branch": 1, "at": "q = (1/9, 1/9, 0)", "equivalent_wavevectors": 4, "frequency_cm-1": 32, "speed_km_per_s": 3.8, "lifetime_ps": 24, "percent_of_heat": 2.8}, {"branch": 2, "at": "q = (1/9, 0, 1/5)", "equivalent_wavevectors": 8, "frequency_cm-1": 32, "speed_km_per_s": 3.4, "lifetime_ps": 15, "percent_of_heat": 2.8}, {"branch": 3, "at": "q = (0, 0, 1/5)", "equivalent_wavevectors": 2, "frequency_cm-1": 35, "speed_km_per_s": 5.8, "lifetime_ps": 23, "percent_of_heat": 2.8}, {"branch": 1, "at": "q = (1/9, 1/9, 1/5)", "equivalent_wavevectors": 8, "frequency_cm-1": 35, "speed_km_per_s": 2.9, "lifetime_ps": 16, "percent_of_heat": 1.9}], "heat_capacity_weighted_anharmonic_linewidth_percent_of_frequency": 3.6, "cubic_forces_at_classical_thermal_displacements_percent_of_harmonic": 20, "four_phonon_percent_of_heat_carrying_phonons_scattering": 6, "tunnelling_percent_of_conductivity": 15}, "ground_state": {"method": "r²SCAN", "program": "our DFT code", "energy_above_hull_meV_per_atom": 22, "magnetic_order_without_4f_moments": "none"}, "notes_on_the_results": {"notes": ["The conductivity would be 6% higher without four-phonon scattering, and unchanged in the relaxation-time approximation.", "Our own correction for the longest sound waves, which phono3py's mesh samples poorly, gives 11% of the conductivity.", "The grains' walls are taken to scatter every phonon. The conductivity in grains includes 0.55 W/(m K) of tunnelling, which was calculated again with the walls' scattering added to the modes' widths. The values by axis within one grain include tunnelling.", "Tunnelling isn't calculated again for the mean values without four-phonon scattering and with one isotope of each element, but is held at 0.55 W/(m K).", "By the fitted force constants, the lowest optical mode at Γ is 117 cm⁻¹, moving the atoms mostly perpendicular to c, with 95% of its kinetic energy on Ho; and the lowest mode of the waves that double the cell, at the zone-boundary point q = (0, 0, 1), is 76 cm⁻¹, moving the atoms mostly perpendicular to c, with 73% of its kinetic energy on Ho, 14% on V and 14% on O. A mode can be low because its atoms are heavy, so these shares needn't show which atom is held most loosely.", "A separate calculation of its harmonic spectrum, by frozen waves, found no imaginary mode at its own wavevectors.", "The remaining notes are on the crystal's structure and ground state.", "The crystal lies 22 meV per atom above another structure of this formula, a measured one (COD 1526061) in space group I4_1/amd."]}, "run_times": {"this_property": ["Drawing of randomly displaced supercells: 2 s on 4 vCPUs (Intel Xeon).", "Our DFT code, r²SCAN single point, 24 runs (60 atoms): from 8 s to 36 s (both of those: 2×2×2 k-mesh) on 16 vCPUs (Intel Xeon), summing to 5.1 min.", "Our DFT code, r²SCAN single point, 98 runs: from 10 s (36 atoms, 6 k-points) to 28 s (60 atoms, 6 k-points) on 4 vCPUs (Intel Xeon), summing to 27 min.", "Our DFT code, r²SCAN DFPT permittivity and Born charges with their ground state (12 atoms, 75 k-points): 3.5 min on 4 vCPUs (Intel Xeon Platinum 8488C).", "phono3py and FourPhonon, phonon Boltzmann transport with three-phonon scattering and randomly sampled four-phonon processes, after a fit of force constants to given forces (12 atoms, 810 three-phonon q-points): 2.5 min on 16 vCPUs (AMD EPYC).", "Together these used 4.1 vCPU-hours."]}}